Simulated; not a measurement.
{"material": "amorphous Si₃N₄ on AlGaAs₂", "family": "amorphous insulators on silicon, germanium and other cubic channels", "design": {"channel": "AlGaAs2", "host": "Si", "guest": null, "share": 0.1, "nitrogen": 1}, "what": "band alignment of amorphous Si₃N₄ and AlGaAs₂(001), as the mean of 10 stacks", "method": "A stack is periodic, with two abrupt interfaces on AlGaAs₂(001), and has no native oxide, interlayer, hydrogen or fixed charge. Both of the channel's faces end in Al and Ga. The insulator has just enough extra anions to take the electrons of the faces' cut bonds. The channel is an unstrained, ordered cell of eight atoms, and not a random alloy. The insulator was melted and quenched between the faces by the learned potential PET-MAD, with every mass set to 25 u, under restraints that keep the channel whole, its back bonds free of anions, the anions apart and the film unpolarised. Then r²SCAN relaxed it for up to about eight steps at one k-point, with the channel's inner planes held, and lined up the two sides by the potentials at their atoms. The insulator's edges are medians over 4 cells of the glass alone, which PET-MAD quenched and r²SCAN relaxed. They are from PBE0 with 1/ε∞ of exact exchange, in one snapshot of PET-MAD's zero-point and 300 K vibrations. The channel's edges are HSE06's at r²SCAN's lattice, with the valence edge raised as spin–orbit coupling raises r²SCAN's. The code is our DFT code, but for the channel's lattice and spin–orbit shift and the glass's ε∞, which are VASP's. The optical permittivity is from r²SCAN in VASP.", "check_against_measurements": {"summary": "This method failed its check, against internal photoemission from one group on 12 channels and photoemission from seven groups on silicon. Between channels, a change in the insulator's conduction edge over the channel's valence edge was 0.68 eV off (root mean square), where 0.5 was allowed and predicting no change gives 0.70. A change of insulator was 0.69 eV off for electrons, against 0.64, and 0.87 for holes, against 0.92. Without silica, both were about twice as far off as predicting no change. Against internal photoemission, the conduction edges of insulators other than silica lay 0.5 eV too low on silicon, on average, and 0.5 eV too high on germanium. Barriers for holes were 0.7 eV too high on average, and Al₂O₃'s and HfO₂'s on silicon 0.9 to 2.3 eV too high. Nine of the alloy channels weren't compared, SiGe among them. The channel's gap, which the barrier for electrons subtracts, is unchecked, as are the density, the permittivity and the bonds.", "properties": {}}, "caveats": ["The potential feels no long-range field, and it sets where the ions near the interface end up, and so the interface's dipole. Melting eight pairs again in r²SCAN moved their mean barriers by up to 0.7 eV, and the standard errors leave that out.", "A stack has a gap if r²SCAN gives it over 0.3 eV at its one k-point. The others are averaged in, and the mean is unsound if they are the majority.", "By our own rule, a cell is partly crystallised if its cations' strongest Bragg peak is over half a perfect crystal's. Glassy ones have 0.15 to 0.4 of it, and some lie between.", "The hybrid's gaps of these glasses can miss those of real films by about 2 eV either way. Silica's is 9.9 eV against a measured 8.9 (Afanas'ev and Stesmans, 2000)."], "percent_of_stacks_with_a_gap": 30.0, "channel_gap_ev": 1.736, "values": {"electron_barrier_ev": null, "hole_barrier_ev": null, "insulator_gap_ev": 4.655, "density_g_cm3": 2.773, "optical_permittivity": 3.871}, "standard_errors_of_sampling": {"electron_barrier_ev": 0.192, "hole_barrier_ev": 0.162, "insulator_gap_ev": 0.161, "density_g_cm3": 0.028, "optical_permittivity": 0.023}, "standard_deviation_between_stacks_ev": 0.439, "with_the_glass_edges_from": {"r2scan": {"electron_barrier_ev": null, "hole_barrier_ev": null}, "hse06": {"electron_barrier_ev": null, "hole_barrier_ev": null}, "dielectric_dependent_pbe0_at_rest": {"electron_barrier_ev": null, "hole_barrier_ev": null}}, "partly_crystallised_but_counted_with_the_rest": {"stacks": "0 of 10", "cells_of_the_glass": "0 of 4"}, "definitions": "The barrier for holes is the channel's valence edge less the insulator's, and that for electrons is the insulator's conduction edge less the channel's. By our own rule, the glass's valence edge passes over one filled level for every 20 anions, which in oxides usually puts it 0.2 to 0.7 eV under the highest, and with nitrogen can put it further. Its conduction edge passes over up to as many empty levels that are spread over fewer than ten atoms.", "notes_on_the_results": {"why_null": "Most of this design's stacks have no gap, so charge can cross their interfaces and pin the line-up. The mean barriers are left null, as are those of each stack with no gap."}, "run_times": ["r²SCAN and HSE06 on the channel's crystal in our DFT code (8 atoms): 41 s on 16 vCPUs (AMD EPYC).", "melt, quench and vibrations of the glass with PET-MAD, 6 runs (133 atoms): 1,193 to 2,616 s each on 4 vCPUs (AMD EPYC, Intel Xeon).", "r²SCAN relaxation of the glass in our DFT code, 4 runs (133 atoms): 79 to 290 s each on 16 vCPUs (AMD EPYC, Intel Xeon).", "levels of the glass in our DFT code, once with HSE06 and twice with dielectric-dependent PBE0, 4 runs (133 atoms): 159 to 554 s each on 16 vCPUs (AMD EPYC).", "r²SCAN relaxation of the glass in our DFT code, with no result, 2 runs: 426 to 489 s each on 16 vCPUs (AMD EPYC, Intel Xeon).", "melt and quench of the insulator on the channel with PET-MAD, 10 runs (271 atoms): 537 to 2,436 s each on 16 vCPUs (AMD EPYC, Intel Xeon).", "r²SCAN relaxation of the stack in our DFT code, 10 runs (271 atoms): 208 to 810 s each on 16 vCPUs (Intel Xeon)."]}